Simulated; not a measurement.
{"formula": "BaSe2", "space_group": "I4_1/amd", "property": "Bader charges", "method": {"name": "r²SCAN+rVV10, with Bader's analysis of the density", "program": "our DFT code", "known_error": "In our tests on over 100 crystals, our DFT code's and VASP's mean charges of an element differed by 0.01 e in the median, and by about 0.3 e at most, in perchlorates, where our DFT code's match a calculation with all the electrons."}, "notes": ["A Bader charge is not an oxidation state: in a salt it's usually smaller, and in an alloy it also counts how the atoms share the space.", "Our own script averages the atoms' charges, and gives any maximum of the density on a bond between two like atoms of a non-metal or metalloid to those atoms."], "caution": "The crystal's structure or ground state is in some doubt; see the notes after the results.", "structure": {"origin_choice": 2, "cell": {"a": 4.408, "c": 20.291}, "sites": [["Ba", "4a", 0, 0.75, 0.125], ["Se", "8e", 0, 0.25, 0.3151]], "relaxed_in": "r²SCAN+rVV10", "starting_structure": "a calculated one from the Alexandria database"}, "values": {"mean_charges_e": {"Ba": 1.46, "Se": -0.73}, "mean_basin_volumes_Å3": {"Ba": 28.3, "Se": 35.1}}, "ground_state": {"method": "r²SCAN+rVV10", "program": "our DFT code", "energy_above_hull_meV_per_atom": 63, "magnetic_order": "none"}, "notes_on_the_results": {"notes": ["The remaining notes are on the crystal's structure and ground state.", "Another structure of this formula, a measured one (COD 7221479) in space group C2/c, lies 52 meV per atom below the crystal.", "At its size, the gap in r²SCAN+rVV10 is typically 20 to 40% too narrow, by our tests, and can be under half the real one."]}, "run_times": {"this_property": ["Our DFT code, r²SCAN+rVV10 single point with Bader charges (6 atoms, 243 k-points): 19 s on 4 vCPUs (Intel Xeon)."]}}